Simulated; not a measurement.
{"film": "amorphous InGaZnO₄ of low density (5.53 g/cm³)", "defect": "one N in place of an O", "series": "N atoms in place of O in amorphous InGaZnO₄ of low density (5.53 g/cm³), from site to site", "method": "Plane-wave PAW DFT in our DFT code, at the one k-point (¼, ¼, ¼) and at the film's own fixed lattice. r²SCAN found the structures, with the middle of a smooth cutoff at 330 eV in the searches and then at 540 eV. HSE06, DD-PBE0 and HISS are single points at those structures, at 510 eV. DD-PBE0 has 1/ε∞ = 0.292 of exact exchange, by the film's calculated ε∞, and HISS is a double range-separated hybrid. An even number of electrons was relaxed without spin, and then tested for a lower magnetic state in r²SCAN, but not in the hybrids. \"HSE06, relaxed\" is no single point, but has each structure converged again in HSE06. At each charge DFT relaxed starting structures about the site. Where a first round of those gave a form of the wanted sort, with an even number of electrons, a learned potential proposed more. The lowest form of that sort was taken, which needn't be the lowest in the cell. Where hops were searched, it then settled, step by step, into any lower minimum that it reaches with its charge kept, either over less than 0.2 eV or, if that minimum is no hop away, by a way no higher than its lowest hop. The film wasn't annealed about it. At −1 it's the ion N³⁻ at the chosen O's site, or within 2.5 Å of it. At 0 that N has one hole, and at +1 it's bonded to a neighbouring O, wherever the two then lie. A lone N with two holes, or one that is bonded to several O, wasn't searched. A single hole counts as trapped if two atoms have at least 0.45 of its spin in r²SCAN, by Hirshfeld's moments. r²SCAN tends to spread a hole, and to distort the film too little about it. It may find none where a hybrid would, and the hybrids' single points may bind one too weakly. That, or a missed form, would make the correlation energy U too low. A formation energy has the Fermi level at the same method's conduction edge, counts N from ½N₂ and O from ½O₂ at rest, and has Kumagai and Oba's correction for a charge's images. A level (q/q′) is the Fermi level at which those charges' lowest forms tie. Unless they say otherwise, levels are counted from the same method's conduction edge in the perfect cell, with its atoms at rest, so a positive one is in the band. The valence edge is that cell's highest filled level, and a level under it means that the holes would rather be in the band. Two charges' forms may lie at different places, and what is calculated from both then includes the energy of that move. The edges are from a 2×2×2 mesh through Γ. Electrons that spread over more than a quarter of the atoms are the band's, and give no value. Atoms' charges and spins, lengths and harmonic wavenumbers are r²SCAN's, the last with all but the defect's own atoms held. A free energy adds the ideal gases, those atoms' modes and an O₂'s spin states, less the chosen O's three modes for each O of the film that those atoms include or replace, and no other change in the film's vibrations or edges. To see whether the glass itself had relaxed, each of r²SCAN's forms was undone and relaxed, which can miss a gain. A form one hop away wasn't, and may include one. It's the end of a hop that was recorded, and others may end lower. In, Ga and Zn count as bonded to O, F or N within 2.65, 2.35 and 2.5 Å, and to Cl within 0.35 more. Two anions are bonded within 2.1 Å, or 2.3 with Cl. A metal's count of O leaves out an added O₂. Its bond to O is broken or made if it passes that length by 0.15 Å on both sides. Coordinates are in Å from the middle of the defect's anions, or from the O that has most of a lone hole, as are a form's distances to the chosen site and to other forms. The film's change leaves out any atom that is added or taken out, with its bonds.", "film's_making": "The film is modelled by 8 cubic, periodic and stoichiometric cells of 168 atoms, with no surface and no hydrogen of their own. A learned potential cooled each from a melt, at 10 K/ps from 1,900 to 700 K, in a swollen box that it then released, which left it less dense, with wider voids. r²SCAN relaxed the cells to zero pressure, though a cube keeps a shear stress of about 1 GPa, and aged them: it put a vacancy (neutral, and +2) or a proton at each O, or a hydride beside each metal atom, relaxed, undid that and relaxed again, and kept any form that was over 0.04 eV lower with no O–O or metal–metal bond. A wider search can still find lower ones. A sputtered or ALD film isn't made so, and its structure may differ.", "known_errors": "At 30 sites of ten such defects in three compositions, r²SCAN's search was repeated with up to twice the starts and other random shakes. Of their 55 forms, 51 kept their energy within 0.05 eV. The other four differed by 0.3 to 0.5 eV (20 to 35% of r²SCAN's mean gap), two each way, so a search can miss a lower form. In cells four times as large, relaxed again in r²SCAN at the lower cutoff and with no new search, 55 formation energies moved by 0.13 eV, and 39 levels by 0.12 (root mean squares; both about 9% of that gap). Those of charged added O, of two holes and of two trapped electrons moved by up to 0.5. At the same structures, 16 r²SCAN levels differed in VASP by 0.04 eV, and 47 formation energies by 0.08 (root mean squares; 3 and 6% of that gap). From each method's conduction edge, 27 two-electron levels of added O, and of N, F or Cl in an O's place, lay on average 0.60 eV higher in r²SCAN than in the RPA with G₀W₀'s edge, and 0.42 higher in HSE06 (20 and 14% of G₀W₀'s gap). DD-PBE0's and HISS's differed from the RPA's by 2 and 4% of it (root mean squares).", "lab_check": "No energy or level of this defect in an amorphous film was compared with a measurement, so those and their trends with composition are unchecked. In crystals, the enthalpies of making Zn₃N₂, GaN and InN from their metals' oxides and N₂, with O₂ given off, were compared with measured ones, at 298 K and with r²SCAN's harmonic modes. HSE06's were 8% too low (0.39 eV for each N; a root mean square), which misses our bar of 0.2 eV, DD-PBE0's 8%, r²SCAN's 6% and HISS's 3%. HSE06's changes between metals were off by 22% of the measured changes, within our bar of 50%. In crystalline ZnO, the (0/−1) level's depth under the conduction edge was compared with a measured optical threshold. HSE06's was 45% too shallow (0.95 eV), which misses our bar of 0.3 eV, r²SCAN's 72%, DD-PBE0's 30% and HISS's 27%, though a threshold can overstate a level's depth. There HSE06 puts most of the neutral form's hole on N, as is observed. The level's change between oxides is unchecked. HSE06's gap of amorphous InGaZnO₄ is 21% under measured ones, and DD-PBE0's and HISS's are 8 to 9% over.", "cell": {"atoms": "In24 Ga24 Zn24 O96", "side_Å": 13.13, "film's_density_g/cm³": 5.53}, "site": "cell 3, site 116 (GaZn2), an O that was chosen at random, apart from its cell's others", "that_O_in_the_perfect_film": {"its_metals_(and_how_many_O_each_has)": "Ga at 1.85 Å (4 O), Zn at 1.87 Å (3 O), Zn at 1.97 Å (4 O)", "Bader_charge_e": -1.27, "electron's_potential_energy_over_the_mean_at_O_eV": 0.5, "atoms_within_3.5_Å_of_it_xyz": "O 0.00 0.00 0.00; Ga 0.25 0.26 1.81; Zn 0.97 1.27 -0.96; Zn 0.36 -1.77 -0.77; O 2.19 -1.11 -1.20; O -1.39 0.87 2.40; O 0.67 -1.31 2.63; O 1.57 1.43 2.34; O 0.98 3.03 -0.27; O -0.23 -3.24 0.29; Zn -0.53 -2.66 2.04"}, "cell's_gap_eV": {"r²SCAN": 1.5, "HSE06": 2.61, "DD-PBE0": 3.72, "HISS": 3.56, "HSE06, relaxed": 2.78}, "calculated_static_permittivity_in_the_correction": 11.0, "charges": [{"charge": "+1", "starting_structures": "31", "it_is": "N bonded to an O", "bonds": ["O–N at 1.569 Å"], "its_anions": [{"atom": "O", "its_metals_(and_how_many_O_each_has)": "Ga at 1.88 Å (4 O), In at 2.27 Å (5 O), Zn at 2.46 Å (3 O), Zn at 2.49 Å (4 O)", "Bader_charge_e": -0.94}, {"atom": "N", "its_metals_(and_how_many_O_each_has)": "Zn at 1.92 Å (3 O), Zn at 1.96 Å (4 O), Ga at 2.04 Å (3 O)", "Bader_charge_e": -0.88}], "from_the_chosen_site_Å": 1.66, "film's_change": {"furthest_move": "O by 0.71 Å", "move_over_0.5_Å": "2 O", "bonds_made": "1 Zn–O"}, "atoms_within_3.5_Å_xyz": "O 0.71 -0.15 -0.29; N -0.71 0.15 0.29; Zn -0.63 1.91 -0.48; Zn -1.26 -1.66 -0.23; Ga 2.19 -0.77 0.69; Ga -0.96 0.60 2.26; In 0.88 0.12 -2.54; O 0.33 2.06 -2.15; O 2.11 0.03 2.30; O 0.07 -3.10 -0.84; O -1.84 -1.81 -2.20; O -0.72 -0.94 3.19; O 0.15 1.87 2.95", "its_own_atoms'_wavenumbers_cm⁻¹": [734, 637, 572, 440, 302, 209], "formation_energy_eV": {"r²SCAN": 5.1, "HSE06": 5.32, "DD-PBE0": 5.82, "HISS": 5.9, "HSE06, relaxed": 5.35}, "of_which_the_images'_correction_in_r²SCAN_eV": 0.12, "to_add_for_a_free_energy_eV": {"against": "1 bar of N₂ and 0.2 bar of O₂"}}, {"charge": "0", "starting_structures": "6, of which 1 shared their charge with a band, or had no bond to hold it", "its_anions": [{"atom": "N", "its_metals_(and_how_many_O_each_has)": "Zn at 1.88 Å (2 O), Ga at 1.91 Å (3 O), Zn at 1.95 Å (3 O)", "Bader_charge_e": -1.13, "spin": 0.77}], "atoms_with_at_least_0.1_of_the_hole's_spin": [{"atom": "N", "its_metals_(and_how_many_O_each_has)": "Zn at 1.88 Å (2 O), Ga at 1.91 Å (3 O), Zn at 1.95 Å (3 O)", "Bader_charge_e": -1.13, "spin": 0.77, "is_the_defect's_own_atom": true}], "from_the_chosen_site_Å": 0.1, "film's_change": {"furthest_move": "Zn by 0.14 Å"}, "atoms_within_3.5_Å_xyz": "N 0.00 0.00 0.00; Zn 0.79 1.40 -0.97; Ga 0.21 0.30 1.87; Zn 0.20 -1.77 -0.78; O 2.09 -1.13 -1.14; O -1.48 0.91 2.36; O 0.55 -1.25 2.77; O 1.50 1.47 2.44; O 0.89 3.14 -0.30; O -0.27 -3.25 0.35; Zn -0.59 -2.61 2.08", "formation_energy_eV": {"r²SCAN": 4.24, "HSE06": 4.37, "DD-PBE0": 4.38, "HISS": 4.45}}, {"charge": "−1", "starting_structures": "25", "it_is": "a nitride ion", "its_anions": [{"atom": "N", "its_metals_(and_how_many_O_each_has)": "Ga at 1.84 Å (3 O), Zn at 1.85 Å (2 O), Zn at 1.89 Å (3 O)", "Bader_charge_e": -1.51}], "from_the_chosen_site_Å": 0.14, "film's_change": {"furthest_move": "Zn by 0.75 Å", "move_over_0.5_Å": "2 Zn", "bonds_broken": "2 Zn–O", "bonds_made": "2 Zn–O"}, "atoms_within_3.5_Å_xyz": "N 0.00 0.00 0.00; Ga 0.35 0.30 1.78; Zn 0.92 1.30 -0.93; Zn 0.40 -1.67 -0.78; O -1.23 0.94 2.58; O 2.37 -1.38 -1.27; O 0.65 -1.25 2.86; Zn -0.35 -2.62 1.92; O 1.13 3.07 -0.27; O 1.70 1.39 2.46; O 0.08 -3.32 0.24", "its_own_atoms'_wavenumbers_cm⁻¹": [714, 637, 317], "highest_filled_Kohn–Sham_level,_where_it's_over_the_valence_edge_and_lies_at_the_defect,_from_the_conduction_edge_eV": {"r²SCAN": 0.17, "HSE06": -0.63, "DD-PBE0": -1.66, "HISS": -1.31}, "formation_energy_eV": {"r²SCAN": 4.57, "HSE06": 4.41, "DD-PBE0": 4.01, "HISS": 4.3}, "of_which_the_images'_correction_in_r²SCAN_eV": 0.12, "to_add_for_a_free_energy_eV": {"against": "1 bar of N₂ and 0.2 bar of O₂", "100 °C": -0.06}}], "between_the_charges'_forms_in_r²SCAN_Å": {"+1 and 0": 1.6, "+1 and −1": 1.8, "0 and −1": 0.2}, "levels_from_the_conduction_edge_eV": {"(+1/−1)": {"r²SCAN": -0.26, "HSE06": -0.45, "DD-PBE0": -0.9, "HISS": -0.8}, "(+1/0)": {"r²SCAN": -0.86, "HSE06": -0.95, "DD-PBE0": -1.44, "HISS": -1.45}, "(0/−1)": {"r²SCAN": 0.33, "HSE06": 0.04, "DD-PBE0": -0.37, "HISS": -0.15}}, "those_levels_over_the_valence_edge_eV": {"(+1/−1)": {"r²SCAN": 1.23, "HSE06": 2.16, "DD-PBE0": 2.82, "HISS": 2.76}, "(+1/0)": {"r²SCAN": 0.64, "HSE06": 1.66, "DD-PBE0": 2.28, "HISS": 2.11}, "(0/−1)": {"r²SCAN": 1.83, "HSE06": 2.65, "DD-PBE0": 3.35, "HISS": 3.41}}, "correlation_energy_U,_the_second_electron's_level_less_the_first's_eV": {"r²SCAN": 1.18, "HSE06": 0.99, "DD-PBE0": 1.07, "HISS": 1.3}, "stablest_of_these_charges_at_the_conduction_edge,_before_any_hop": {"r²SCAN": "0", "HSE06": "0", "DD-PBE0": "−1", "HISS": "−1"}, "those_methods_agree_on_it": false, "formation_energy_of_this_site's_bare_vacancy,_before_any_settling_elsewhere,_by_charge_eV": {"+2": {"r²SCAN": 2.59, "HSE06": 2.94, "DD-PBE0": 3.94, "HISS": 4.1, "HSE06, relaxed": 3.0}, "0": {"r²SCAN": 3.43, "HSE06": 3.4, "DD-PBE0": 3.5, "HISS": 3.88, "HSE06, relaxed": 3.41}}, "energy_of_filling_it_from_½N₂,_with_electrons_at_the_conduction_edge_eV": {"from charge 0 to −1": {"r²SCAN": 1.15, "HSE06": 1.01, "DD-PBE0": 0.51, "HISS": 0.42}, "from charge +2 to −1": {"r²SCAN": 1.98, "HSE06": 1.47, "DD-PBE0": 0.07, "HISS": 0.2}}, "notes": ["At charge 0, relaxing in HSE06 led to another structure, with a move of 0.7 Å, so that has no value.", "At charge −1, in r²SCAN, the highest filled level lies over the conduction edge or within 0.3 eV of it, so in a larger cell the band may take its electrons.", "At charge −1, relaxing in HSE06 led to another structure, with a move of 0.7 Å, so that has no value.", "HSE06's relaxation of the perfect film moved an atom by 0.6 Å, so its formation energies may include a change of the film's own."], "note_on_the_runs": "A run of rough relaxations has up to four, with the time of all and the steps of the longest.", "run_times": ["rough r²SCAN relaxations of a search, in our DFT code, 24 runs (168 atoms): 88 to 1,529 s each on 4 vCPUs (AMD EPYC, Intel Xeon).", "relaxations with a learned potential, and not DFT, 2 runs (168 atoms): 5 to 6 s each on one shared H100.", "r²SCAN relaxation and single point, in our DFT code, 5 runs (168 atoms): 216 to 776 s each on 8 vCPUs (AMD EPYC, Intel Xeon).", "single points in HSE06, DD-PBE0, HISS, with the search for lower states, in our DFT code, 3 runs (168 atoms): 48 to 92 s each on one H100.", "HSE06 relaxation and single point, in our DFT code, 3 runs (168 atoms): 30 to 53 s each on one H100.", "r²SCAN force constants by finite differences, in our DFT code, 3 runs (168 atoms): 316 to 761 s each on 8 vCPUs (AMD EPYC, Intel Xeon).", "the molecule N₂ in each method, with its modes, in our DFT code (2 atoms): 175 s on 8 vCPUs (AMD EPYC).", "the molecule O₂ in each method, in our DFT code (2 atoms): 229 s on 8 vCPUs (AMD EPYC).", "rough r²SCAN relaxations of a search, in our DFT code (168 atoms): 63 s on 8 vCPUs (AMD EPYC).", "single points in HSE06, DD-PBE0, HISS, with the search for lower states, in our DFT code (168 atoms): 55 s on one H200.", "HSE06 relaxation and single point, in our DFT code (168 atoms): 26 s on one H200.", "single points in r²SCAN, HSE06, DD-PBE0, HISS, with the search for lower states, in our DFT code (168 atoms): 135 s on one H200.", "single points in HSE06, with the search for lower states, in our DFT code (168 atoms): 38 s on one H200."]}